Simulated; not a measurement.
{"formula": "RhIr2Ga8", "space_group": "C2/m", "property": "relaxed structure and formation energy", "method": {"name": "r²SCAN", "program": "dft", "known_error": "On alloys and other crystals with few anions or none in our tests, it missed measured formation enthalpies by 0.05 eV per atom and volumes by 1.5% on average. Its competing phases and elements may have used any of our builds. Put on one zero, their energies agreed within 0.13 meV per atom in nine of ten, but about one magnetic run in fifty ended in another state."}, "notes": ["A learned potential took the relaxation's first steps, and DFT finished it. No distortion of lower symmetry was looked for, except any that an order of spins or orbitals brings, so the crystal may be unstable against one.", "The values with spin–orbit coupling rest on a further run, with no atom moved. All the others leave it out.", "The hull is built from a list of measured and predicted phases of these elements, in the same method. Most of those were relaxed by a learned potential and then loosely by DFT, which in a few left the potential's cell as it was.", "In our tests the cohesive energies of 22 transition metals missed by 0.4 eV per atom on average, and a compound carries its elements' errors in proportion.", "The states at the Fermi level are averaged over about 0.1 eV.", "A label such as Ga1 counts that element's sites, in the structure's order.", "The formation energy is relative to fcc Rh, fcc Ir and α-Ga.", "Our list of phases has no other structure of this formula, so none was compared."], "values": {"formation_energy_eV_per_atom": -0.34, "energy_above_hull_meV_per_atom": 113, "cohesive_energy_eV_per_atom": 4.19, "band_gap_eV": 0.0, "states_at_fermi_level_per_eV_per_atom": 0.24, "unenhanced_sommerfeld_coefficient_mJ_per_K2_per_mol_of_atoms": 0.55, "density_g_per_cm3": 9.57, "volume_Å3_per_atom": 16.49, "magnetic_order": "none", "formation_energy_with_spin_orbit_eV_per_atom": -0.333, "band_gap_with_spin_orbit_eV": 0.0, "states_at_fermi_level_with_spin_orbit_per_eV_per_atom": 0.23, "dimensions_of_bonding": 3, "is_polar": false, "nearest_neighbours_Å": {"Ir–Ga": 2.54, "Rh–Ga": 2.54}, "neighbours": {"Rh": "8 Ga (4 at 2.54 and 4 at 2.66 Å) and 2 Ir at 2.82 Å", "Ir": "8 Ga at 2.54 to 2.59 Å and 1 Rh at 2.82 Å", "Ga1": "2 Ir at 2.57 Å, 2 Rh at 2.66 Å and 7 Ga at 2.98 to 3.12 Å", "Ga2": "2 Ir at 2.55 Å and 8 Ga (4 at 2.58 to 2.69 and 4 at 3.03 to 3.06 Å)", "Ga3": "2 Ir at 2.54 and 2.59 Å, 1 Rh at 2.54 Å and 8 Ga at 2.69 to 3.12 Å"}, "lowest_mixture_of_other_formulas": [{"formula": "Ir4Ga9", "space_group": "I4_1/acd", "share_of_atoms": 0.394, "formation_energy_eV_per_atom": -0.486, "structure_is_by_analogy": true}, {"formula": "Ir2Ga9", "space_group": "Pc", "share_of_atoms": 0.333, "formation_energy_eV_per_atom": -0.312, "structure_is_from": "the Materials Project"}, {"formula": "RhGa2", "space_group": "Pnma", "share_of_atoms": 0.273, "formation_energy_eV_per_atom": -0.578, "structure_is_from": "OQMD"}], "energy_above_that_mixture_meV_per_atom": 113}, "structure": {"cell": {"a": 8.627, "b": 10.034, "c": 4.4, "beta": 107.72}, "sites": [["Rh", "2a", 0, 0, 0], ["Ir", "4g", 0, 0.2813, 0], ["Ga", "4h", 0, 0.1485, 0.5], ["Ga", "4i", 0.4117, 0, 0.7046], ["Ga", "8j", 0.2393, 0.3638, 0.8306]], "relaxed_in": "r²SCAN", "before_relaxation": {"source": "a calculated one from the Alexandria database", "space_group": "C2/m", "cell": {"a": 8.712, "b": 10.142, "c": 4.433, "beta": 107.74}, "sites": [["Rh", "2a", 0, 0, 0], ["Ir", "4g", 0, 0.2821, 0], ["Ga", "4h", 0, 0.1471, 0.5], ["Ga", "4i", 0.4039, 0, 0.7063], ["Ga", "8j", 0.2388, 0.3624, 0.8253]]}}, "notes_on_the_results": {"notes": ["No moments survive from a start with parallel spins."]}, "run_times": {"relaxation_and_ground_state": ["The learned potential PET-MAD, first guess at the structure, which DFT may not use (11 atoms): 11 s on 4 vCPUs (Intel Xeon).", "r²SCAN single point, 2 runs (11 atoms): 16 s (192 k-points, light settings) and 20 s (75 k-points, spin-polarised) on 4 vCPUs (Intel Xeon).", "r²SCAN single point, 2 runs (11 atoms): 12 s (192 k-points, spin-polarised, light settings) and 15 s (539 k-points) on 16 vCPUs (Intel Xeon).", "r²SCAN relaxation, 2 runs (11 atoms): 19 s (216 k-points, 7 steps) and 79 s (539 k-points, 6 steps) on 16 vCPUs (Intel Xeon).", "r²SCAN single point with band energies (11 atoms, 256 k-points, bands at 330 k-points): 48 s on 16 vCPUs (Intel Xeon).", "r²SCAN single point with density of states (11 atoms, 112 k-points, 896-point k-mesh for the density of states): 11 s on 16 vCPUs (Intel Xeon).", "r²SCAN+SOC single point with density of states (11 atoms, 112 k-points, 896-point k-mesh for the density of states): 78 s on 16 vCPUs (Intel Xeon).", "Together these used 73 vCPU-minutes."]}}